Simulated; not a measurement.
{"formula": "La3Ni4Ga2", "space_group": "C2/m", "property": "electric field gradients and quadrupole couplings", "method": {"name": "r²SCAN", "program": "our DFT code", "known_error": "In our tests on 74 crystals, 83 quadrupole couplings of various elements lay typically 10% from the measured ones, and within 25% four times in five, though small ones can be far off."}, "notes": ["The gradients are for atoms at rest. Vzz is the tensor's principal value of largest size. A coupling is the size of eQVzz/h, for the isotope's tabulated quadrupole moment Q (Stone, IAEA, INDC(NDS)-0833, 2021). A site's number counts its element's sites in the structure's order."], "caution": "Some of these results are doubtful; see the notes after them.", "values": {"sites": {"La1": {"Vzz_1e21_V_per_m2": -13.3, "asymmetry": 0.63, "isotope": "139La", "quadrupole_coupling_size_MHz": 66.2, "highest_NQR_line_MHz": 13.6}, "La2": {"Vzz_1e21_V_per_m2": 7.9, "asymmetry": 0.15, "isotope": "139La", "quadrupole_coupling_size_MHz": 39.4, "highest_NQR_line_MHz": 8.42}, "Ni1": {"Vzz_1e21_V_per_m2": 6.0, "asymmetry": 0.59, "isotope": "61Ni", "quadrupole_coupling_size_MHz": 23.5, "highest_NQR_line_MHz": 12.4}, "Ni2": {"Vzz_1e21_V_per_m2": 7.15, "asymmetry": 0.03, "isotope": "61Ni", "quadrupole_coupling_size_MHz": 28.0, "highest_NQR_line_MHz": 14.0}, "Ga": {"Vzz_1e21_V_per_m2": 7.91, "asymmetry": 0.33, "Vzz_axis": "at 83° to its shortest bond (to Ni)", "isotope": "69Ga", "quadrupole_coupling_size_MHz": 32.7, "highest_NQR_line_MHz": 16.7}}}, "structure": {"cell": {"a": 10.28, "b": 4.215, "c": 8.213, "beta": 98.59}, "sites": [["La", "2a", 0, 0, 0], ["La", "4i", 0.3769, 0, 0.6195], ["Ni", "4i", 0.0852, 0, 0.6408], ["Ni", "4i", 0.2566, 0, 0.9124], ["Ga", "4i", 0.3236, 0, 0.2106]], "relaxed_in": "r²SCAN", "starting_structure": "a calculated one from the Materials Project"}, "ground_state": {"method": "r²SCAN", "program": "our DFT code", "energy_above_hull_meV_per_atom": 18, "magnetic_order": "none"}, "notes_on_the_results": {"notes": ["By Löwdin's projections, Ga's p orbital along the axis of Vzz holds 0.80 electrons, and the two across it 0.91 each on average. These counts move charge from anions to cations, so they compare only between sites with like neighbours, and to about 0.03 electron. So small an imbalance says little about the gradient.", "The gradient at Ni1 and Ni2 is less sure than the known error says. In our repeats of gradients over 0.3 × 10²¹ V/m² that passed our other checks, our DFT code's and VASP's sizes differed by over a quarter at 17 of 48 sites of Ni and 12 of 44 of Ir, against 4% of all others.", "At La1, La2, Ni1 and Ni2, a coarser mesh of k-points may change the gradient by up to a quarter, or by 0.04 × 10²¹ V/m² where it is small."]}, "run_times": {"this_property": ["Our DFT code, r²SCAN single point with electric field gradients, 2 runs (9 atoms): 40 s (1,176 k-points) and 57 s (2,430 k-points) on 16 vCPUs (Intel Xeon).", "Our DFT code, r²SCAN single point (9 atoms, 480 k-points): 29 s on 16 vCPUs (Intel Xeon).", "Together these used 34 vCPU-minutes."]}}